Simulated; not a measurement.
{"formula": "La3GeSb", "space_group": "Cmcm", "property": "magnetic moments under pressure", "method": {"name": "r²SCAN+rVV10, from cells of slightly less and more volume with the shape and atoms relaxed, at 0 K", "program": "dft", "known_error": "In our tests of r²SCAN on three strongly magnetic metals, the net moment's fall with pressure was within 12% of the measured one in two of them, but three times too small in YFe₂, and in 29 crystals whose d ln m/d ln V was 1 or more, another meta-GGA found no magnetic order in half, and typically differed by a factor of two in the rest."}, "notes": ["The values leave out spin–orbit coupling.", "The remaining notes are on the crystal's structure and ground state.", "r²SCAN+rVV10 can give a metal moments that are too large, or that the real one lacks, and can choose the wrong order."], "caution": "Some of these results are doubtful; see the notes after them.", "values": {"log_moment_slope_with_log_volume": null, "hydrostatic_bulk_modulus_GPa": 45.4}, "structure": {"cell": {"a": 4.542, "b": 12.329, "c": 11.524}, "sites": [["La", "4c", 0, 0.0566, 0.25], ["La", "8f", 0, 0.3494, 0.057], ["Ge", "4a", 0, 0, 0], ["Sb", "4c", 0, 0.7554, 0.25]], "relaxed_in": "r²SCAN+rVV10", "starting_structure": "a calculated one from the Alexandria database"}, "ground_state": {"method": "r²SCAN+rVV10", "program": "dft", "energy_above_hull_meV_per_atom": 80, "magnetic_order": "ferromagnetic", "kind_of_order_is_decided_in_this_method": false}, "notes_on_the_results": {"notes": ["With 2% less and more volume (steps of 0.02 in ln V), and the shape and atoms relaxed, in the same magnetic order, the pressure changes by +0.95 and −0.87 GPa, which is a bulk modulus of 45.4 GPa. Each 1% of volume changes a by 0.20%, b by 0.65% and c by 0.15%.", "The integral of the spin density's size, which is 0.22 μB per atom, changes by +1.02% when squeezed and by +1.82% when stretched. Those make no single slope, as where the spin state changes. The squeezed side alone gives a d ln m/d ln V of −0.51 and the stretched side 0.91, and neither counts as a result.", "The remaining notes are on the crystal's structure and ground state.", "The magnetic order is undecided, since a rougher run with opposed spins, which are slight within the atomic spheres, ended near or below parallel spins and wasn't followed up."]}, "run_times": {"this_property": ["r²SCAN+rVV10 relaxation in a fixed cell, 6 runs (10 atoms, 288 k-points, spin-polarised): from 42 s (3 steps) to 2.6 min (4 steps) on 16 vCPUs, summing to 10 min."]}}